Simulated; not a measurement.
{"formula": "RbH2PO4", "space_group": "Fdd2", "property": "spontaneous polarisation and its reversal", "method": {"name": "r²SCAN, by the Berry phase along a path from a relaxed non-polar structure, at 0 K", "program": "The DFT code, with our own scripts for that structure, the path, the branch and the barrier", "known_error": "In our only test against measurement of a route that moves protons, the tilting of thiourea's molecules, the polarisation was 1.9 times the measured one, and in ice a route that passes them between molecules gave one opposite to the molecules' own dipoles."}, "notes": ["The polarisation is the change from the reference, a non-polar structure halfway to the reversed crystal, on the one branch that the Berry phase follows over 5 points of a path from there to the crystal, which are interpolated and not relaxed. It is the charge that this route carries, and one that moves other atoms, or turns whole molecules, can give another size or the opposite sign.", "Protons move on this route. One that turns whole molecules or groups right over isn't tried, and may be far easier, with a polarisation of another size or the opposite sign.", "The reference was relaxed with its symmetry held, and is given with its own axes, origin and order of sites.", "The reference is the top of the path. Another route could be easier.", "The ideal field comes from the path's steepest slope of the energy against the polarisation, with the whole crystal turning over at once. Real crystals switch at far lower fields, by moving the walls between domains, if they don't break down first.", "Of six far references that were found, DFT was given only the two that a learned potential, PET-OMat, chose after relaxing each itself. No value here is the potential's.", "References were sought only in the crystal's primitive cell. An antipolar order that needs a larger cell wasn't tried, and could lie far lower, even below the crystal.", "The remaining notes are on the crystal's structure and ground state.", "The gap in r²SCAN is typically 20 to 30% too narrow, by our tests."], "caution": "Some of these results are doubtful; see the notes after them.", "structure": {"cell": {"a": 10.739, "b": 10.878, "c": 7.285}, "sites": [["Rb", "8a", 0, 0, 0], ["H", "16b", 0.0708, 0.2095, 0.6346], ["P", "8a", 0, 0, 0.5187], ["O", "16b", 0.0289, 0.3856, 0.1287], ["O", "16b", 0.1138, 0.0288, 0.3873]], "relaxed_in": "r²SCAN", "starting_structure": "a calculated one from the Materials Project"}, "values": {"spontaneous_polarisation_μC_per_cm2": 6.1, "switching_barrier_upper_bound_meV_per_atom": 10.2, "polar_well_depth_upper_bound_meV_per_atom": 10.2, "ideal_switching_field_upper_bound_MV_per_cm": 29.7, "its_components_along_the_axes_μC_per_cm2": {"c": 6.1}, "quanta_between_branches_μC_per_cm2": {"c": 54.9}, "shifts_along_the_polarisation_Å": {"Rb": -0.06, "H": 0.01, "P": 0.08, "O1": 0.0, "O2": 0.0}, "reference_band_gap_eV": 6.2, "reference_energy_above_the_crystal_meV_per_atom": 10.2, "reference_structure": {"space_group": "I-42d", "cell": {"a": 7.567, "c": 7.266}, "sites": [["Rb", "4a", 0, 0, 0], ["H", "8d", 0.3641, 0.25, 0.125], ["P", "4b", 0, 0, 0.5], ["O", "16e", 0.0916, 0.6405, 0.8711]]}}, "measured": ["Measured: spontaneous polarisation 5.6 μC/cm² (below Curie temperature)."], "ground_state": {"method": "r²SCAN", "program": "dft", "energy_above_hull_meV_per_atom": 0, "magnetic_order": "none"}, "notes_on_the_results": {"notes": ["The shifts of the crystal's sites run from the reference to the crystal, and are measured from the mean of the O atoms. The largest shift in any direction is 0.23 Å, of H.", "The path has a gap at every point that was calculated.", "The search went on to far references, which take a large shear, or a shift of over 1.2 Å for some atom or 0.56 Å as a root mean square. Their paths' values are printed only for comparison, since a real crystal may well not switch by so long a route.", "A far one, in space group Fddd, lies 414 meV per atom above the crystal. Its unrelaxed path's barrier is 414 meV per atom, and it carries 21.3 μC/cm²."]}, "run_times": {"this_property": ["r²SCAN relaxation, 3 runs (16 atoms, 45 k-points): from 12 s (2 steps) to 18 s (11 steps) on 4 vCPUs (AMD EPYC), summing to 43 s.", "r²SCAN relaxation, 2 runs (16 atoms, 45 k-points): 6 s (2 steps) and 20 s (21 steps) on 16 vCPUs (AMD EPYC).", "r²SCAN single point, 3 runs (16 atoms): from 15 s (192 k-points) to 19 s (180 k-points) on 4 vCPUs (AMD EPYC), summing to 51 s.", "r²SCAN single point with band energies, 3 runs (16 atoms, 45 k-points): from 8 s (bands at 4 k-points) to 13 s (bands at 36 k-points) on 4 vCPUs (AMD EPYC), summing to 33 s.", "r²SCAN single point with band energies (16 atoms, 45 k-points, bands at 57 k-points): 6 s on 16 vCPUs (AMD EPYC).", "r²SCAN single point with Berry-phase polarisation, 15 runs (16 atoms, 4×4×4 k-mesh): 8 to 15 s each on 4 vCPUs (AMD EPYC), summing to 2.9 min.", "The learned potential PET-OMat, screening of polarisation-switching paths (16 atoms, 6 paths): 29 s on 4 vCPUs (Intel Xeon).", "Together these used 31 vCPU-minutes."]}}